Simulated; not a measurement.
{"formula": "BiSnBS4", "space_group": "P2_1", "property": "surface energy and band edges", "of": {"face": "(1 0 -1)", "termination": "SnS, with 2 S at 0.41 Å beneath it as cut"}, "method": {"name": "r²SCAN+rVV10 on a slab, with HSE06 for the band edges that are marked so", "program": "dft", "known_error": "In our tests on ten faces, ionisation energies were on average 0.4 eV off in HSE06 and 0.8 in r²SCAN, and up to 1.1 and 1.7 too low (MgO), and seven faces' affinities 0.3 and 0.4 eV off on average, and up to 0.9 and 1.2; the surface energy is untested."}, "notes": ["Layers, chains or molecules can stay where the learned potential left them, with forces under the limit, so the outer atoms' moves are unsure.", "The cut breaks only long contacts, 3.4 Sn–S (3.26 Å) per nm², for the two new faces together.", "The slab is bare and stoichiometric. A learned potential (PET-OMat) chose its cut and starting positions, from which r²SCAN+rVV10 relaxed it, with its middle held. A reconstruction may have been missed.", "The remaining notes are on the crystal's structure and ground state.", "Without spin–orbit coupling, the gap in r²SCAN+rVV10 of a compound of Pb, Bi or Po can be far wider than the real one, as it is in PbTe and Bi₂Te₃.", "With spin–orbit coupling a gap in r²SCAN+rVV10 is usually too narrow, so it needn't be nearer the real one than the gap without."], "values": {"surface_energy_J_per_m2": 0.2, "ionisation_energy_eV": 5.31, "electron_affinity_eV": 3.65, "ionisation_energy_hse06_eV": 5.49, "electron_affinity_hse06_eV": 3.44, "gap_at_face_eV": 1.66, "tensile_surface_stress_averaged_over_directions_N_per_m": -0.1, "outer_atoms_move_out_from_slab_middle_A": {"S": 0.03, "Sn": -0.05}}, "structure": {"cell": {"a": 5.979, "b": 6.267, "c": 9.124, "beta": 107.63}, "sites": [["Bi", "2a", 0.1919, 0, 0.355], ["Sn", "2a", 0.2301, 0.0724, 0.9426], ["B", "2a", 0.3468, 0.4963, 0.3032], ["S", "2a", 0.0651, 0.4929, 0.3398], ["S", "2a", 0.0967, 0.4801, 0.9218], ["S", "2a", 0.4931, 0.251, 0.2826], ["S", "2a", 0.5035, 0.7403, 0.2988]], "relaxed_in": "r²SCAN+rVV10", "starting_structure": "a guess, made by putting other elements into another crystal's structure, and relaxing or resizing it with learned potentials", "slab": {"atoms": 42, "thickness_A": 16.8, "surface_cell": {"a": 6.27, "b": 9.27, "gamma": 90.0}}}, "ground_state": {"method": "r²SCAN+rVV10", "program": "dft", "energy_above_hull_meV_per_atom": 0, "magnetic_order": "none"}, "notes_on_the_results": {"notes": ["The values leave out spin–orbit coupling, which takes the crystal's gap from 1.66 to 1.48 eV, and can move both band edges."]}, "run_times": {"this_property": ["The learned potential PET-OMat, first guess at the structure, which DFT may not use (14 atoms): 12 s on 4 vCPUs (AMD EPYC).", "The learned potential PET-OMat, screening and relaxations of candidate slabs, 3 runs (at most 128 atoms): from 39 s (1 face) to 5.2 min (13 faces) on 16 vCPUs, summing to 6.8 min.", "r²SCAN+rVV10 relaxation in a fixed cell, 6 runs (cell with vacuum): from 19 s to 28 s (both of those: 28 atoms, 6 k-points, 6 steps) on 16 vCPUs (AMD EPYC), summing to 2.5 min.", "r²SCAN+rVV10 single point, 6 runs (cell with vacuum): from 14 s (28 atoms, 12 k-points) to 24 s (42 atoms, 16 k-points) on 16 vCPUs (AMD EPYC), summing to 1.9 min.", "r²SCAN+rVV10 single point, 6 runs: from 15 s (14 atoms, 48 k-points) to 21 s (28 atoms, 4 k-points, cell with vacuum) on 4 vCPUs (AMD EPYC), summing to 1.8 min.", "r²SCAN+rVV10 single point with band energies, 3 runs (42 atoms, cell with vacuum): from 34 s (12 k-points, bands at 14 k-points) to 57 s (16 k-points, bands at 22 k-points) on 16 vCPUs (AMD EPYC), summing to 2.2 min.", "r²SCAN+rVV10 single point with band energies, 2 runs (14 atoms, bands at 1 k-point): 11 s (24 k-points) and 12 s (30 k-points) on 4 vCPUs (AMD EPYC).", "HSE06 single point with band energies (14 atoms, 30 k-points, bands at 5 k-points): 21 s on 16 vCPUs (AMD EPYC).", "HSE06 single point, 3 runs (28 atoms, cell with vacuum): from 30 s (4 k-points) to 35 s (6 k-points) on 16 vCPUs (AMD EPYC), summing to 99 s.", "Together these used 4.3 vCPU-hours.", "These runs were for 3 cuts of its faces together."]}}